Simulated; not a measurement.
{"formula": "KIF4", "space_group": "I4/mcm", "property": "spin–orbit splittings at the band edges", "method": {"name": "r²SCAN with spin–orbit coupling", "program": "dft", "known_error": "In our tests on 11 semiconductors with no atom heavier than tellurium, r²SCAN's split-off energies were typically 5% under the measured ones (in Carrier and Wei, arXiv:cond-mat/0403409), while its gaps are usually too narrow, and its spin splittings have had only one test against measurement (Sakano et al., arXiv:1205.3005)."}, "notes": ["The bands, and so the gap, were made self-consistent with spin–orbit coupling, with no atom moved.", "The crystal has an inversion, which with time reversal keeps every level twofold, so no band's spins are split.", "Coordinates of k are in the reciprocal axes of the conventional cell.", "The remaining notes are on the crystal's structure and ground state.", "The gap of a halide in r²SCAN is typically 25 to 35% too narrow, by our tests."], "structure": {"cell": {"a": 6.338, "c": 11.369}, "sites": [["K", "4a", 0, 0, 0.25], ["I", "4d", 0, 0.5, 0], ["F", "16l", 0.1593, 0.6593, 0.1284]], "relaxed_in": "r²SCAN", "starting_structure": "a calculated one, made by putting other elements into a structure from the Materials Project or the Crystallography Open Database and relaxing it with the learned potential PET-OMat"}, "values": {"r²SCAN_gap_without_the_coupling_eV": 3.45, "r²SCAN_gap_with_the_coupling_eV": 3.38, "valence_top_at": "Γ", "conduction_bottom_at": "zone-boundary point k = (0, 0, 1)", "valence_spin_splitting_meV": 0, "valence_spin_splitting_coefficient_α_eV_Å": 0, "conduction_spin_splitting_meV": 0, "conduction_spin_splitting_coefficient_α_eV_Å": 0}, "ground_state": {"method": "r²SCAN", "program": "dft", "energy_above_hull_meV_per_atom": 0, "magnetic_order": "none"}, "notes_on_the_results": {"notes": ["Without the coupling, neither edge is a threefold level that lies clear of the other bands, so no split-off energy is given."]}, "run_times": {"this_property": ["r²SCAN+SOC single point with band energies (12 atoms, 36 k-points, with a search for the band edges over many further k-points): 17 s on 16 vCPUs (Intel Xeon)."]}}